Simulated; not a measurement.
{"formula": "Ga8Al3", "space_group": "C2/m", "property": "optical response and colour of a metal", "method": {"name": "r²SCAN", "program": "dft", "known_error": "In our tests on 21 metals, its reflectance near 633 nm missed the measured one by 4 percentage points in the median, but by 19 to 28 in copper, TiN and AuAl₂, and in an earlier test by 38 in VN."}, "notes": ["The spectrum is that of independent particles, without local fields or spin–orbit coupling. The free electrons' damping isn't calculated, but taken as 0.1 eV. The transitions between bands are smeared by 0.1 eV, and their lifetimes, which would smooth peaks and dips, are left out.", "A reflectance is a flat surface's at normal incidence, and the colour is that of its mirror reflection in daylight. They and ε are means over polarisations. The film is free-standing and has that mean ε, and the sunlight is AM1.5G. The sphere is far smaller than the wavelength, and a value for a range is a mean over photon energy.", "The lowest plasmon is taken as the first energy at which ε₁ rises through zero with an ε₂ under 2, or under 5 if that zero is sharp. The strongest peak of energy loss can lie far higher. Over 8 eV ε₁ often grazes zero, so the plasmon can be many eV wide, and another zero could have counted. Its energy hasn't been tested against measurement."], "values": {"unscreened_plasma_energy_of_free_electrons_eV": 11.38, "least_unscreened_plasma_energy_over_polarisations_eV": 10.85, "polarisation_of_plasmon_and_onset": "none, as they are those of the mean ε", "lowest_plasmon_eV": 14.2, "interband_onset_eV": null, "reflectance_percent": {"450 nm": 95, "550 nm": 94, "633 nm": 94, "650 nm": 94}, "permittivity_at_633_nm": {"ε1": -64, "ε2": 16}, "interband_ε2": {"0.5 eV": 207, "0.75 eV": 143, "1 eV": 82, "1.25 eV": 45, "1.5 eV": 33, "2 eV": 13, "3 eV": 3.7, "5 eV": 0.75}, "plasmonic_quality_−ε1/ε2_at_633_nm": 4.0, "colour_CIELAB": {"L*": 98, "a*": 0, "b*": 0, "C*": 0}, "sunlight_absorbed_by_an_opaque_piece_percent": 6, "daylight_through_a_10_nm_film_percent": 8, "width_of_hyperbolic_range_eV": 0.0, "absorption_of_a_small_sphere_in_water_um2_per_um3": {"400 to 700 nm": 1.4, "700 to 1350 nm": 0.44}, "mean_interband_ε2_from_800_to_2500_nm": 93}, "structure": {"cell": {"a": 9.156, "b": 4.189, "c": 10.09, "beta": 103.66}, "sites": [["Ga", "4i", 0.1829, 0, 0.2738], ["Ga", "4i", 0.2725, 0, 0.9095], ["Ga", "4i", 0.3664, 0, 0.5462], ["Ga", "4i", 0.455, 0, 0.1818], ["Al", "2a", 0, 0, 0], ["Al", "4i", 0.092, 0, 0.6365]], "relaxed_in": "r²SCAN", "starting_structure": "a calculated one from the Alexandria database"}, "ground_state": {"method": "r²SCAN", "program": "dft", "energy_above_hull_meV_per_atom": 126, "magnetic_order": "none"}, "notes_on_the_results": {"notes": ["The free electrons' plasma energy is 11.38 eV (11.8 along b, 11.5 nearly perpendicular to the bc plane and 10.9 at 6° from c). With the transitions between bands, the lowest plasmon lies at 14.20 eV, where the mean ε₁ rises through zero and ε₂, with the free electrons' part, is 0.03.", "The mean ε₂ of the transitions between bands is already over 1 at 0.3 eV, the lowest energy that is looked at, so no onset is given. But it falls under 1 higher up. Counting only energies below 5 eV, it stays there longest from 4.57 eV, and that stretch lasts up to 20 eV, as far as is looked. A clear window, in which it stays under 1 just above the plasmon, is looked for only where the plasmon lies under 5 eV.", "At 633 nm, depending on the polarisation, the reflectance runs from 91 to 96%, a contrast of 5 points.", "The absorption of a small sphere of it in water has no strong, clear peak between 0.5 and 5 eV, but rises to 14 μm² per μm³ by 5 eV. The sphere's plasmon needs ε₁ near −3.5 and a small ε₂."]}, "run_times": {"this_property": ["r²SCAN single point with independent-particle optics (11 atoms, 384 k-points, 192-point k-mesh for the optics, 116 bands, k·p interpolation between the k-points): 86 s on 16 vCPUs (AMD EPYC)."]}}